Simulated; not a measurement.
{"formula": "LiSnBr3", "space_group": "Cmc2_1", "property": "relaxed structure and formation energy", "method": {"name": "r²SCAN+rVV10", "program": "dft", "known_error": "On layered crystals in our tests, it missed measured formation enthalpies by 0.08 eV per atom and volumes by 1.9% on average. Its competing phases and elements may have used any of our builds. Put on one zero, their energies agreed within 0.13 meV per atom in nine of ten, but about one magnetic run in fifty ended in another state."}, "notes": ["A learned potential took the relaxation's first steps, and DFT finished it. No distortion of lower symmetry was looked for, except any that an order of spins or orbitals brings, so the crystal may be unstable against one.", "The values with spin–orbit coupling rest on a further run, with no atom moved. All the others leave it out.", "The hull is built from a list of measured and predicted phases of these elements, in the same method. Most of those were relaxed by a learned potential and then loosely by DFT, which in a few left the potential's cell as it was.", "A label such as Br1 counts that element's sites, in the structure's order.", "The formation energy is relative to bcc Li, grey Sn and solid Br₂.", "The gap of a halide in r²SCAN+rVV10 is typically 25 to 35% too narrow, by our tests.", "With spin–orbit coupling a gap in r²SCAN+rVV10 is usually too narrow, so it needn't be nearer the real one than the gap without."], "values": {"formation_energy_eV_per_atom": -1.15, "energy_above_hull_meV_per_atom": 44, "cohesive_energy_eV_per_atom": 3.06, "band_gap_eV": 3.07, "gap_is_direct": false, "least_direct_gap_eV": 3.17, "density_g_per_cm3": 3.88, "volume_Å3_per_atom": 31.25, "magnetic_order": "none", "formation_energy_with_spin_orbit_eV_per_atom": -1.142, "band_gap_with_spin_orbit_eV": 2.94, "least_direct_gap_with_spin_orbit_eV": 2.99, "dimensions_of_bonding": 2, "is_polar": true, "nearest_neighbours_Å": {"Li–Br": 2.48, "Sn–Br": 2.74}, "neighbours": {"Li": "4 Br (1 at 2.48, 2 at 2.53 and 1 at 2.55 Å) [LiBr₄ tetrahedron, angles 98 to 118°]", "Sn": "6 Br (5 at 2.74 to 3.02 and 1 at 3.42 Å)", "Br1": "1 Li at 2.48 Å and 2 Sn at 2.95 Å", "Br2": "1 Li at 2.55 Å and 3 Sn (2 at 3.02 and 1 at 3.42 Å)", "Br3": "2 Li at 2.53 Å and 1 Sn at 2.74 Å"}, "shortest_distances_of_other_pairs_Å": {"Li–Sn": 3.77}, "lowest_mixture_of_other_formulas": [{"formula": "SnBr2", "space_group": "Pnma", "share_of_atoms": 0.6, "formation_energy_eV_per_atom": -0.832, "structure_is_from": "the Materials Project"}, {"formula": "LiBr", "space_group": "Fm-3m", "share_of_atoms": 0.4, "formation_energy_eV_per_atom": -1.736, "structure_is_from": "the Materials Project"}], "energy_above_that_mixture_meV_per_atom": 44}, "structure": {"cell": {"a": 4.303, "b": 21.934, "c": 6.622}, "sites": [["Li", "4a", 0, 0.0969, 0], ["Sn", "4a", 0, 0.3447, 0.0749], ["Br", "4a", 0, 0.0866, 0.3726], ["Br", "4a", 0, 0.2042, 0.8498], ["Br", "4a", 0, 0.4406, 0.3407]], "relaxed_in": "r²SCAN+rVV10", "before_relaxation": {"source": "a calculated one from the Alexandria database", "space_group": "Cmc2_1", "cell": {"a": 4.37, "b": 22.795, "c": 6.87}, "sites": [["Li", "4a", 0, 0.1059, 0], ["Sn", "4a", 0, 0.3409, 0.0775], ["Br", "4a", 0, 0.0963, 0.3673], ["Br", "4a", 0, 0.2088, 0.8392], ["Br", "4a", 0, 0.4325, 0.3459]]}}, "notes_on_the_results": {"notes": ["Through its 4 Br, Li shares edges with 2 Sn, and corners with 2 Li (Li–Br–Li 116°) and 3 Sn. Through its 6 Br, Sn shares edges with 2 Li and 2 Sn, and corners with 3 Li and 4 Sn (Sn–Br–Sn 126°).", "The strongest bonds, judged by their lengths, form layers, and the shortest contact between those is Sn–Br at 3.42 Å.", "Another structure of this formula, one built by analogy in space group R3c, lies 18 meV per atom below the crystal. That structure has a formation energy of −1.168 eV per atom and 28.6 Å³ per atom, and is listed with 10 atoms in its primitive cell. On its own mesh of k-points, that structure's gap is 3.3 eV in r²SCAN+rVV10.", "No moments survive from a start with parallel spins.", "The band gap is indirect, from a point near k = (0.17, 0, 0) to a point near k = (0, 1, 0.08). The least direct gap lies at a point near k = (0, 0.32, 0). Here k is in the reciprocal axes of the conventional cell."]}, "run_times": {"relaxation_and_ground_state": ["The learned potential PET-MAD, first guess at the structure, which DFT may not use (10 atoms): 15 s on 4 vCPUs (Intel Xeon).", "r²SCAN+rVV10 single point, 2 runs (10 atoms): 10 s (20 k-points) and 17 s (36 k-points, spin-polarised) on 4 vCPUs (Intel Xeon).", "r²SCAN+rVV10 relaxation (10 atoms, 36 k-points, 9 steps): 43 s on 4 vCPUs (Intel Xeon).", "r²SCAN+rVV10 relaxation (10 atoms, 120 k-points, 2 steps): 5 s on 16 vCPUs (AMD EPYC).", "r²SCAN+rVV10 single point with band energies (10 atoms, 36 k-points, bands at 43 k-points): 4 s on 16 vCPUs (AMD EPYC).", "r²SCAN+rVV10 single point with band energies, 2 runs (10 atoms, 36 k-points): 12 s (bands at 11 k-points) and 19 s (bands at 22 k-points) on 4 vCPUs (Intel Xeon).", "r²SCAN+rVV10+SOC single point with band energies, 2 runs (10 atoms, 20 k-points): 6 s (bands at 14 k-points) and 13 s (with a search for the band edges over many further k-points) on 16 vCPUs.", "Together these used 15 vCPU-minutes."]}}